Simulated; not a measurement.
{"material": "amorphous SiO₂/largely crystalline HfO₂ with an oxide layer of 75% Ta and 25% Ce", "family": "dipole layers between amorphous silica and largely crystalline hafnia", "design": {"dopant": "Ce", "codopant": "Ta", "share": 75}, "added_cations_1e14_per_cm2": {"Ce": 1.81, "Ta": 5.44}, "method": "Learned potentials made this structure. NEP89 quenched the two films, and PET-MAD relaxed them, and then, with every mass set to 25 u, melted the middle of the stack at 5000 K, held it at 3200 K for 4.5 ps, cooled it to 1400 K in 9 ps and then to 100 K, and relaxed it. r²SCAN at 500 eV (PAW, Γ point, dipole correction) then relaxed it for up to 12 steps, towards 0.12 eV/Å. Atoms tagged 0 stayed where the potentials put them, and those tagged 2 moved as one body. The undoped stacks' and crystalline oxides' values were calculated beforehand in the DFT code, with the same PAW files. A threshold shift is the vacuum step of a blank, which is the same stack with a layer of HfO₂, less this stack's.", "check_against_measurements": "This method missed its check: for six elements, differences between mean shifts were 0.32 V off, where 0.25 was allowed and predicting no change gives 0.44. That supports a large change's direction, and not its size. The other quantities are unchecked. No measured shift was compared for Ce.", "limits": "There is no silicon channel, gate metal or fixed charge, and the layer was put at the interface by hand. The potentials have no explicit long-range electrostatics. PET-MAD's energies favour large dipoles more than r²SCAN's do, so it probably exaggerates differences between layers. The slab's free faces can set its gap. The melt's height is fixed by an assumed volume for each oxide, which the added thickness mostly repeats.", "note": "This is one small glass. Its step scatters from glass to glass by 0.6 to 1.2 V, depending on the layer, so only the mean of many is a prediction. A state's shares are as the DFT code divides it among the atoms, and another division would give other shares.", "zero_of_the_shifts": "The blank only adds HfO₂ to HfO₂, which should shift nothing, yet its vacuum step lies 0.26 ± 0.05 V from that of the stack with no layer, for an unknown cause. So the zero of these shifts is unsure by about that much, and those from the blank were mostly more negative than the measured ones.", "threshold_shift_of_all_cells_V": {"mean": -0.377, "standard_error": 0.063, "cells": 125, "mean_from_the_stack_with_no_layer": -0.113}, "r2SCAN": {"vacuum_step_hafnia_less_silica_eV": -1.17, "slab_gap_eV": 2.066, "highest_filled_state_shares": {"O": 0.93, "Si": 0.0, "Hf": 0.02, "Ce": 0.03, "Ta": 0.01}, "lowest_empty_state_shares": {"O": 0.04, "Si": 0.0, "Hf": 0.0, "Ce": 0.96, "Ta": 0.0}, "threshold_shift_V": -0.621, "largest_force_left_eV_per_angstrom": 0.118, "dopants": {"Ce": {"effective_coordination_number": 5.36, "oxygen_bond_angstrom": 2.211, "share_of_its_oxygens_on_Si": 0.17, "share_of_its_oxygens_on_Hf": 0.33}, "Ta": {"effective_coordination_number": 4.66, "oxygen_bond_angstrom": 1.912, "share_of_its_oxygens_on_Si": 0.28, "share_of_its_oxygens_on_Hf": 0.36}}, "Si_O_Si_bridges": 44, "oxygens_on_one_Si": 8, "O_O_bonds": 0}, "structure_from_the_learned_potentials": {"cell_angstrom": [10.5, 10.5, 30.0], "elements": "O O Si O Si O Si O O O O Si O Si O O Si O O O O O O Si O O O O Si O O O Si Si Si O O Si O O Si O Si O O Si Si O O Si O Si Si O Si Si O O O O O O O O O O O Si O O Si Si Hf O O Hf O Hf Hf O O O O O O Hf O Hf O O O O O Hf Hf O Hf Hf O O Hf Hf O O Hf Hf Hf O O Hf O Hf O O O O O O Hf Hf O O O Hf O Hf O O O O O O O O O O O O Hf O O O Hf Hf O O O O O Ce O O O Ta O O O Ta O Ta O O Ce O Ta O O O Ta Ta O", "tags": "111000110001001010101111110011110111101001001100010100001011100110110101222222112212222211212222122111211211212111222212121211211121111121121121111111111111111111111111111", "positions_angstrom": [[7.054, 2.952, 10.617], [3.038, 5.01, 10.344], [0.608, 6.088, 11.033], [10.055, 2.446, 9.14], [4.059, 4.326, 6.19], [10.076, 6.903, 7.982], [3.244, 5.507, 11.905], [0.882, 4.28, 17.3], [9.13, 8.247, 6.104], [6.52, 6.773, 7.945], [8.006, 0.011, 6.036], [5.498, 7.688, 11.58], [5.602, 4.932, 6.124], [1.937, 6.441, 5.882], [1.162, 7.188, 9.936], [5.473, 0.71, 6.773], [4.828, 3.799, 13.998], [7.048, 4.171, 8.177], [6.972, 7.132, 12.061], [9.766, 10.467, 7.888], [8.852, 0.517, 10.39], [5.517, 7.903, 9.976], [3.551, 0.399, 10.743], [3.235, 1.601, 9.664], [4.337, 2.794, 9.65], [9.73, 6.71, 11.679], [3.003, 5.303, 5.344], [2.064, 6.485, 7.508], [0.807, 2.013, 14.978], [4.204, 2.494, 14.76], [1.89, 2.342, 10.153], [3.715, 4.363, 12.944], [3.913, 1.186, 6.617], [8.225, 6.766, 11.078], [6.893, 4.32, 9.777], [5.19, 9.146, 12.141], [0.334, 4.578, 10.469], [9.46, 9.825, 6.398], [5.427, 5.019, 9.815], [7.665, 1.368, 8.23], [1.809, 9.397, 6.14], [8.151, 7.854, 9.867], [6.841, 5.403, 7.122], [6.835, 9.361, 8.149], [7.899, 8.578, 17.759], [0.428, 2.963, 10.397], [6.793, 7.977, 9.004], [0.389, 10.054, 5.615], [3.007, 0.001, 5.907], [4.476, 0.083, 12.1], [3.948, 2.685, 5.898], [4.044, 4.352, 9.264], [1.074, 7.456, 8.343], [0.328, 6.162, 5.578], [9.141, 1.09, 8.905], [9.542, 6.713, 6.456], [1.222, 6.876, 17.046], [3.537, 4.511, 7.671], [5.613, 1.188, 11.916], [8.035, 1.687, 12.743], [7.968, 5.312, 10.431], [3.166, 1.264, 8.062], [1.465, 8.93, 7.703], [10.332, 2.25, 11.73], [4.306, 6.71, 12.026], [2.218, 7.992, 5.378], [9.748, 10.198, 12.627], [6.681, 2.342, 12.068], [8.254, 5.712, 6.342], [3.835, 0.106, 13.589], [6.946, 0.243, 7.279], [9.28, 1.013, 11.871], [9.778, 8.878, 24.218], [2.774, 2.381, 22.649], [8.023, 4.785, 24.645], [8.027, 0.971, 23.13], [9.772, 2.383, 22.646], [4.525, 0.971, 23.133], [4.288, 5.28, 19.381], [8.084, 1.163, 20.924], [2.774, 7.629, 22.633], [1.026, 10.023, 24.65], [7.88, 8.968, 20.46], [8.029, 10.027, 24.651], [9.776, 5.101, 22.83], [6.277, 8.88, 24.222], [6.275, 10.356, 22.841], [1.028, 6.216, 23.113], [6.206, 6.139, 19.322], [10.027, 4.253, 19.593], [4.523, 10.026, 24.656], [1.026, 9.186, 20.964], [9.781, 7.629, 22.63], [2.776, 3.634, 24.231], [6.275, 3.637, 24.226], [8.024, 2.341, 24.602], [2.945, 2.556, 20.563], [9.774, 3.635, 24.228], [9.777, 10.355, 22.834], [5.483, 4.785, 15.106], [4.413, 10.419, 19.174], [8.09, 5.163, 19.363], [4.527, 2.339, 24.606], [7.907, 3.708, 20.83], [6.145, 7.843, 20.429], [1.026, 0.97, 23.128], [9.638, 2.559, 20.565], [4.733, 3.661, 20.499], [1.026, 7.58, 24.589], [9.744, 7.899, 20.483], [1.026, 4.779, 24.646], [1.009, 5.601, 18.85], [2.589, 5.716, 15.245], [2.617, 9.306, 18.946], [6.276, 5.102, 22.825], [8.029, 7.587, 24.584], [6.271, 2.382, 22.646], [2.778, 5.099, 22.832], [2.731, 7.973, 20.543], [8.027, 6.22, 23.111], [0.581, 3.544, 14.561], [4.527, 4.783, 24.647], [8.159, 6.485, 20.964], [2.776, 8.878, 24.221], [1.032, 1.543, 20.976], [8.23, 10.391, 18.996], [1.022, 2.336, 24.603], [4.417, 6.556, 21.038], [9.592, 6.632, 18.722], [6.29, 0.826, 19.112], [6.278, 7.632, 22.632], [1.716, 5.974, 12.212], [2.369, 4.246, 19.701], [2.773, 1.296, 19.047], [1.884, 1.842, 16.2], [2.25, 9.622, 15.778], [4.53, 7.586, 24.584], [4.478, 9.083, 20.783], [6.365, 2.405, 20.405], [2.776, 10.354, 22.837], [0.928, 6.584, 20.805], [4.543, 1.209, 20.961], [4.526, 6.218, 23.111], [1.06, 0.036, 19.455], [1.561, 1.036, 13.931], [9.82, 8.737, 15.773], [9.77, 5.98, 15.465], [9.852, 1.266, 15.153], [6.129, 3.449, 13.072], [0.511, 9.512, 14.179], [2.842, 6.642, 18.994], [10.025, 9.29, 18.979], [7.108, 2.827, 15.804], [7.921, 1.207, 15.392], [7.368, 7.533, 15.498], [7.723, 5.53, 17.209], [4.671, 4.57, 17.568], [3.325, 0.84, 15.325], [6.775, 10.482, 14.702], [2.532, 7.627, 15.845], [7.886, 0.477, 17.041], [1.693, 7.797, 14.153], [6.078, 9.028, 16.418], [4.366, 7.758, 16.053], [0.881, 5.077, 15.664], [9.825, 1.272, 19.013], [6.883, 3.501, 18.56], [5.523, 8.784, 18.592], [6.344, 4.32, 16.783], [8.83, 7.36, 16.582], [4.448, 0.291, 16.76]]}, "structure_after_r2SCAN": {"cell_angstrom": [10.5, 10.5, 30.0], "elements": "O O Si O Si O Si O O O O Si O Si O O Si O O O O O O Si O O O O Si O O O Si Si Si O O Si O O Si O Si O O Si Si O O Si O Si Si O Si Si O O O O O O O O O O O Si O O Si Si Hf O O Hf O Hf Hf O O O O O O Hf O Hf O O O O O Hf Hf O Hf Hf O O Hf Hf O O Hf Hf Hf O O Hf O Hf O O O O O O Hf Hf O O O Hf O Hf O O O O O O O O O O O O Hf O O O Hf Hf O O O O O Ce O O O Ta O O O Ta O Ta O O Ce O Ta O O O Ta Ta O", "tags": "111000110001001010101111110011110111101001001100010100001011100110110101222222112212222211212222122111211211212111222212121211211121111121121121111111111111111111111111111", "positions_angstrom": [[7.074, 2.985, 10.541], [3.01, 5.09, 10.301], [0.565, 6.134, 11.028], [10.055, 2.446, 9.14], [4.059, 4.326, 6.19], [10.076, 6.903, 7.982], [3.205, 5.611, 11.851], [0.94, 4.877, 17.13], [9.13, 8.247, 6.104], [6.52, 6.773, 7.945], [8.006, 0.011, 6.036], [5.464, 7.788, 11.585], [5.602, 4.932, 6.124], [1.937, 6.441, 5.882], [1.138, 7.232, 9.941], [5.473, 0.71, 6.773], [4.905, 4.088, 13.901], [7.048, 4.171, 8.177], [6.934, 7.224, 12.068], [9.766, 10.467, 7.888], [8.846, 0.555, 10.402], [5.517, 7.986, 9.98], [3.546, 0.499, 10.772], [3.242, 1.659, 9.649], [4.345, 2.845, 9.644], [9.694, 6.738, 11.686], [3.003, 5.303, 5.344], [2.064, 6.485, 7.508], [0.867, 2.466, 14.827], [4.306, 2.892, 14.818], [1.904, 2.433, 10.094], [3.724, 4.469, 12.855], [3.913, 1.186, 6.617], [8.188, 6.815, 11.104], [6.877, 4.372, 9.764], [5.096, 9.216, 12.196], [0.309, 4.63, 10.438], [9.46, 9.825, 6.398], [5.413, 5.07, 9.804], [7.665, 1.368, 8.23], [1.809, 9.397, 6.14], [8.149, 7.869, 9.865], [6.841, 5.403, 7.122], [6.835, 9.361, 8.149], [8.005, 9.159, 17.544], [0.438, 3.019, 10.36], [6.793, 7.977, 9.004], [0.389, 10.054, 5.615], [3.007, 0.001, 5.907], [4.511, 0.21, 12.103], [3.948, 2.685, 5.898], [4.031, 4.397, 9.26], [1.074, 7.456, 8.343], [0.328, 6.162, 5.578], [9.141, 1.09, 8.905], [9.542, 6.713, 6.456], [1.395, 7.392, 16.753], [3.537, 4.511, 7.671], [5.748, 1.176, 11.802], [8.087, 1.898, 12.709], [7.921, 5.361, 10.461], [3.166, 1.264, 8.062], [1.465, 8.93, 7.703], [10.383, 2.295, 11.704], [4.253, 6.816, 11.969], [2.218, 7.992, 5.378], [9.694, 10.322, 12.67], [6.693, 2.422, 11.996], [8.254, 5.712, 6.342], [3.924, 0.444, 13.588], [6.946, 0.243, 7.279], [9.279, 1.114, 11.855], [9.863, 9.681, 23.982], [2.859, 3.183, 22.413], [8.108, 5.587, 24.409], [8.112, 1.773, 22.894], [9.858, 3.186, 22.41], [4.61, 1.773, 22.897], [4.394, 6.045, 19.131], [8.169, 1.931, 20.695], [2.86, 8.431, 22.397], [1.111, 10.825, 24.414], [7.984, 9.729, 20.236], [8.114, 10.83, 24.414], [9.862, 5.904, 22.594], [6.362, 9.682, 23.986], [6.36, 11.158, 22.604], [1.113, 7.019, 22.877], [6.314, 6.882, 19.099], [10.125, 5.019, 19.407], [4.608, 10.829, 24.419], [1.104, 9.953, 20.724], [9.866, 8.432, 22.394], [2.862, 4.437, 23.995], [6.361, 4.44, 23.99], [8.109, 3.144, 24.366], [3.044, 3.312, 20.325], [9.86, 4.438, 23.992], [9.863, 11.158, 22.598], [5.601, 5.209, 14.83], [4.513, 11.15, 18.951], [8.188, 5.915, 19.137], [4.612, 3.142, 24.37], [7.986, 4.473, 20.589], [6.252, 8.589, 20.209], [1.111, 1.772, 22.892], [9.726, 3.32, 20.332], [4.833, 4.417, 20.226], [1.111, 8.383, 24.352], [9.851, 8.659, 20.237], [1.112, 5.581, 24.41], [1.119, 6.299, 18.613], [2.719, 6.133, 15.006], [2.708, 10.061, 18.743], [6.361, 5.905, 22.589], [8.114, 8.389, 24.348], [6.356, 3.184, 22.41], [2.863, 5.902, 22.596], [2.823, 8.727, 20.301], [8.112, 7.022, 22.875], [0.684, 4.004, 14.429], [4.613, 5.586, 24.41], [8.261, 7.255, 20.718], [2.861, 9.68, 23.984], [1.119, 2.312, 20.732], [8.317, 11.147, 18.793], [1.107, 3.138, 24.367], [4.506, 7.312, 20.795], [9.72, 7.352, 18.457], [6.388, 1.578, 18.873], [6.363, 8.434, 22.396], [1.674, 6.032, 12.205], [2.488, 5.004, 19.467], [2.881, 2.052, 18.824], [1.852, 2.207, 16.119], [2.408, 10.001, 15.678], [4.615, 8.388, 24.348], [4.572, 9.835, 20.571], [6.448, 3.155, 20.174], [2.861, 11.156, 22.601], [1.027, 7.346, 20.557], [4.639, 1.982, 20.733], [4.612, 7.02, 22.875], [1.151, 0.798, 19.21], [1.726, 1.536, 13.808], [10.086, 9.327, 15.662], [9.909, 6.575, 15.233], [9.918, 1.723, 14.881], [6.127, 3.547, 12.963], [0.77, 9.95, 14.009], [2.947, 7.4, 18.74], [10.109, 10.046, 18.744], [7.336, 3.446, 15.662], [7.984, 1.796, 15.146], [7.577, 8.24, 15.211], [7.813, 6.224, 16.963], [4.808, 5.308, 17.326], [3.374, 1.275, 15.281], [6.678, 11.14, 14.614], [2.794, 8.026, 15.583], [8.023, 1.046, 16.798], [2.064, 8.314, 13.846], [6.229, 9.606, 16.254], [4.6, 8.183, 15.896], [0.968, 5.594, 15.461], [9.891, 2.033, 18.782], [6.996, 4.199, 18.329], [5.671, 9.509, 18.423], [6.475, 4.967, 16.57], [8.99, 7.994, 16.36], [4.508, 0.81, 16.718]]}, "run_times": ["melt and quench of 2 cells with the learned potential PET-MAD, 64 runs (171 atoms): 2,213 to 5,624 s each on 4 vCPUs (AMD EPYC, Intel Xeon).", "r²SCAN relaxation, 128 runs (171 atoms): 453 to 12,162 s each on 16 vCPUs (AMD EPYC, Intel Xeon).", "HSE06 single point, 4 runs (171 atoms): 829 to 1,451 s each on 16 vCPUs (Intel Xeon)."]}